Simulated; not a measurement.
{"formula": "MgNiF5", "space_group": "P2_1/c", "property": "a calculation that gave no result", "of": {"calculation": "magnetocrystalline anisotropy", "settings": {"functional": "r2SCAN", "self-consistent": false}}, "method": {"name": "magnetocrystalline anisotropy, for the crystal as relaxed in r²SCAN+U (U = 2.4 eV on Ni)", "program": "dft"}, "notes": ["The remaining notes are on the crystal's structure and ground state.", "In our tests on five chlorides and bromides, the gap in r²SCAN with a U was up to 1.5 eV too narrow. We have tested no fluoride, whose gap may be several eV too narrow.", "r²SCAN+U can choose the wrong magnetic order, or give one to a crystal that really has none."], "structure": {"cell": {"a": 4.872, "b": 9.286, "c": 7.429, "beta": 110.76}, "sites": [["Mg", "4e", 0.0326, 0.0141, 0.2338], ["Ni", "4e", 0.383, 0.2427, 0.625], ["F", "4e", 0.0711, 0.1243, 0.599], ["F", "4e", 0.1407, 0.1093, 1.0094], ["F", "4e", 0.3034, 0.6436, 0.3444], ["F", "4e", 0.3353, 0.1686, 0.3623], ["F", "4e", 0.3855, 0.5997, 0.7556]], "relaxed_in": "r²SCAN+U (U = 2.4 eV on Ni)", "starting_structure": "a calculated one from the Materials Project"}, "ground_state": {"method": "r²SCAN+U", "program": "dft", "energy_above_hull_meV_per_atom": 44, "magnetic_order": "antiferromagnetic"}, "notes_on_the_results": {"notes": ["The anisotropy is not settled, since second variation couldn't be solved, and self-consistent runs alone aren't made for an order of so low a symmetry. The finest k-mesh has 45 points, with a smearing of 0.05 eV."]}, "run_times": {"this_calculation": ["r²SCAN single point with force-theorem magnetic anisotropy, stopped by an error (28 atoms, 45 k-points, spin-polarised): 94 s on 16 vCPUs (AMD EPYC).", "r²SCAN single point (28 atoms, 45 k-points, spin-polarised): 69 s on 16 vCPUs (AMD EPYC).", "pymatgen, Ewald sums of magnetic dipoles: 1 s on 4 vCPUs (AMD EPYC).", "Together these used 44 vCPU-minutes."]}}